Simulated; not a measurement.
{"formula": "K3PtH5", "space_group": "P4/mbm", "property": "spin–orbit splittings at the band edges", "method": {"name": "r²SCAN with spin–orbit coupling", "program": "dft", "known_error": "In our tests on 11 semiconductors with no atom heavier than tellurium, r²SCAN's split-off energies were typically 5% under the measured ones (in Carrier and Wei, arXiv:cond-mat/0403409), while its gaps are usually too narrow, and its spin splittings have had only one test against measurement (Sakano et al., arXiv:1205.3005)."}, "notes": ["The bands, and so the gap, were made self-consistent with spin–orbit coupling, with no atom moved.", "The crystal has an inversion, which with time reversal keeps every level twofold, so no band's spins are split.", "Coordinates of k are in the reciprocal axes of the conventional cell.", "The remaining notes are on the crystal's structure and ground state.", "The gap in r²SCAN is typically 20 to 30% too narrow, by our tests."], "values": {"r²SCAN_gap_without_the_coupling_eV": 3.47, "r²SCAN_gap_with_the_coupling_eV": 3.44, "valence_top_at": "Z", "conduction_bottom_at": "near k = (0.29, 0.29, 0)", "valence_spin_splitting_meV": 0, "valence_spin_splitting_coefficient_α_eV_Å": 0, "conduction_spin_splitting_meV": 0, "conduction_spin_splitting_coefficient_α_eV_Å": 0}, "structure": {"cell": {"a": 7.356, "c": 5.719}, "sites": [["K", "2a", 0, 0, 0], ["K", "4h", 0.1833, 0.6833, 0.5], ["Pt", "2d", 0, 0.5, 0], ["H", "2b", 0, 0, 0.5], ["H", "8k", 0.3869, 0.8869, 0.2011]], "relaxed_in": "r²SCAN", "starting_structure": "a calculated one from the Materials Project"}, "ground_state": {"method": "r²SCAN", "program": "dft", "energy_above_hull_meV_per_atom": 4, "magnetic_order": "none"}, "notes_on_the_results": {"notes": ["Without the coupling, neither edge is a threefold level that lies clear of the other bands, so no split-off energy is given."]}, "run_times": {"this_property": ["r²SCAN+SOC single point with band energies (18 atoms, 36 k-points, with a search for the band edges over many further k-points): 12 s on 16 vCPUs (AMD EPYC)."]}}